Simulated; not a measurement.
{"title": "On bare α-Fe₂O₃(01-12), AlCl₃ converts the oxide: one Fe atom leaves with Cl ligands, and the rest of the reagent stays", "sort": "conversion", "process": "A model of a step in thermal atomic layer etching. Materials and reagents are varied systematically, so this pair needn't be a known or workable etch.", "surface": "bare α-Fe₂O₃(01-12). The reacting atom is one of the top Fe atoms, chosen for its low coordination. It starts with 5 O as neighbours.", "notation": "Each energy is that of its equation's right side less the left, so it's negative where energy is released. What isn't in square brackets is a gas.", "series": [{"series": "On oxides, AlCl₃ converts the oxide: a metal atom leaves with Cl ligands, and the rest of the reagent stays", "what_changes": "the surface", "here": "bare α-Fe₂O₃(01-12)"}, {"series": "On bare α-Fe₂O₃(01-12), a reagent converts the oxide: one Fe atom leaves with Cl ligands, and the rest of the reagent stays", "what_changes": "the reagent", "here": "AlCl₃"}, {"series": "On bare α-Fe₂O₃(01-12), MCl₃ converts the oxide: one Fe atom leaves with Cl ligands, and the rest of the reagent stays", "what_changes": "the central atom M", "here": "Al"}], "method": {"slab": "The slab was cut from the crystal, at r²SCAN+rVV10's lattice, as a stoichiometric and nonpolar one whose ending the learned potential PET-MAD chose. Both its sides were relaxed in r²SCAN+rVV10 before its lowest atoms were held. Its ions start in high spin, in an antiferromagnetic order. The searches for lower electronic states keep that order, and no Hubbard U is used. For this record DFT relaxed all but the 50 held atoms of the slab's 150 (Fe₆₀O₉₀), in a periodic cell of 11.36 by 11.91 Å at 86° (1.35 nm²) that is 30 Å high.", "dft": "Plane-wave PAW DFT in our DFT code, with a cutoff of 570 eV (around which the plane waves fade out), the Γ point alone, Gaussian smearing of 0.02 eV and a dipole correction. Each gas is one molecule in a box, at the same cutoff. Structures were converged on r²SCAN+rVV10's own forces, to 0.03 eV/Å unless a doubt says otherwise, by our optimiser, in which a learned potential only chooses the next point. Each energy is then a single point with a search for lower electronic states, magnetic ones included. The values in HSE06-D3(BJ), rev-vdW-DF2, RPBE and ωB97M-V are such single points on r²SCAN+rVV10's structures, and not those methods' own minima or saddles. RPBE has no dispersion term, so can put a state that dispersion binds, as it does a large adsorbed molecule, far too high.", "search": "Each changed surface was searched with the potential PET-MAD-S 1.6, learned from r²SCAN without spin, with D3(BJ) added, in 432 relaxations from random starts, short hot dynamics, ligands placed anew and hops of anions. That potential was shown Ga in place of Fe. The lowest forms were then annealed and ranked again by a second learned potential, for further starts. Only forms in which every ligand is whole and bonded to some metal atom or the new centre, and no other metal atom has moved by over 1.6 Å, were counted. Those counts include a deeper search, from new starts and with more moves of anions, for the surface with 1 Al in place of its Fe atom. Molecules' shapes and spins were searched with the learned potential OrbMol-v2. DFT relaxed the lowest one or few of each, and its own lowest is given. A lower form may exist."}, "known_errors": ["This sort of step hasn't been checked against measurements on surfaces.", "A search with twice the effort and another seed led DFT to a form of one of the changed surfaces over 0.1 eV lower in 11 of 46 repeated cases (by up to 1.33 eV). Those repeats were made without any deeper search. On halides, slabs with 1.5 to 2.1 times the atoms changed 12 cases' energies by 0.076 eV on average (2.1% of their mean size), and by at most 0.22. VASP, on the same structures and where it found the same total moments, changed 26 cases' energies by 0.035 eV on average (1.3% of their mean size), and by at most 0.18. A finer k-mesh changed 24 cases' energies by 0.007 eV on average (0.2% of their mean size), and by at most 0.08.", "With two or more ligands on the atom, one search alone can miss a far lower form. ", "Molecules and crystals passed our check of the changes between like cases, against measured or tabulated enthalpies, which include the vibrations that these energies lack. r²SCAN+rVV10's mean errors, with their shares of the enthalpies' mean size, were 0.17 eV (5%) for 19 sublimations of halides, 0.10 eV (9%) for 13 gaseous dimers and adducts, 0.31 eV (33%) for 9 gas reactions that each exchange two to four F for Cl (half of it from InF₃ alone) and 0.33 eV (35%) for 4 reactions that form gaseous acetylacetonates. In the first two groups its values mostly lie above the enthalpies. On r²SCAN+rVV10's structures the four shares were 4, 8, 50 and 52% in HSE06-D3(BJ); 11, 10, 39 and 46% in rev-vdW-DF2; 43, 42, 41 and 53% in RPBE; 4, 5, 35 and 24% in ωB97M-V.", "Energies are electronic ones, extrapolated to no smearing, with no zero-point, thermal or entropy terms and no spin–orbit coupling. They hold for this slab and coverage, and the slab's size wasn't varied for this case.", "These are differences between minima. No barrier was calculated, nor any decomposition of the ligands, and each gas is the one written molecule, though some would condense or form larger ones.", "A conversion counts from the free reagent and the bare surface, so it includes the binding of all that stays. The merely adsorbed reagent may lie far lower, so a negative value doesn't show that the oxide is etched."], "values": [{"quantity": "energy of the conversion", "definition": "[the starting surface] + AlCl₃ → [the surface with 1 Al in place of its Fe atom] + FeCl₃", "eV": {"r²SCAN+rVV10": -0.48, "HSE06-D3(BJ)": -0.81, "rev-vdW-DF2": -0.27, "RPBE": -0.42, "ωB97M-V": -0.65}, "agreement": "The 4 methods with dispersion agree on the sign, and span 0.54 eV, or 112% of r²SCAN+rVV10's value. RPBE, without dispersion, has the same sign as r²SCAN+rVV10."}], "notes": ["HSE06-D3(BJ)'s values are less sure, since the program warned of the starting surface and the surface with 1 Al in place of its Fe atom (dispersion reference change).", "D3's coefficients for Fe switch near these structures, by a step of about 0.14 eV for each such atom, so HSE06-D3(BJ)'s values, and any that build on them, are less sure."], "states": {"about": "All of these are r²SCAN+rVV10's, unless a key names another method. An atom's number is its place in the cell, and a bonded neighbour is any atom within about 1.3 times the sum of the covalent radii. Atoms' moments are Hirshfeld's. A slab's gap and edges are those of the whole thin slab at its k-points, surface states and underside included, so they aren't the material's own. Where a molecule has no bound empty level, its LUMO is a state of its box. The dipole is the whole cell's, and is positive where its positive end is on top. Numbers differ from state to state. Positions are those of the reacting atom, its ligands and their bonded neighbours, or of the atoms around a vacancy, with the vacuum along +z.", "each": [{"state": "the starting surface", "formula": "Fe₆₀O₉₀", "bonded_neighbours_Å": {"Fe35": "O137 1.84, O134 1.89, O103 1.97, O101 1.98, O102 2.18"}, "bonds_that_tie_it_to_the_surface_Å": {"Fe35": [1.84, 1.89, 1.97, 1.98, 2.18]}, "bader_charges_e": {"Fe35": 1.76}, "moments_muB": {"cell": 0.0, "Fe35": -3.85, "sizes on the other Fe": "3.85 to 3.90"}, "gap_eV": {"r²SCAN+rVV10": 1.35, "HSE06-D3(BJ)": 3.24}, "band_edges_from_the_vacuum_eV": {"r²SCAN+rVV10": {"highest_filled": -5.79, "lowest_empty": -4.45}, "HSE06-D3(BJ)": {"highest_filled": -6.78, "lowest_empty": -3.55}}, "dipole_e_Å": 0.01, "positions_Å": "Fe35 8.18 10.28 15.08; O101 9.91 11.05 14.50; O102 9.13 8.40 14.50; O103 7.46 10.23 13.24; O134 6.82 9.03 15.50; O137 7.30 11.84 15.50"}, {"state": "AlCl₃", "formula": "AlCl₃", "bonded_neighbours_Å": {"Al1": "Cl3 2.07, Cl2 2.07, Cl4 2.07"}, "bader_charges_e": {"Al1": 2.44, "Cl4": -0.81}}, {"state": "the surface with 1 Al in place of its Fe atom", "formula": "AlFe₅₉O₉₀", "other_starts_relaxed_by_dft_lie_higher_by_eV": [2.5], "bonded_neighbours_Å": {"Al150": "O136 1.81, O133 1.84, O102 1.84, O100 1.87, O101 1.99"}, "bonds_that_tie_it_to_the_surface_Å": {"Al150": [1.81, 1.84, 1.84, 1.87, 1.99]}, "bader_charges_e": {"Al150": 2.58}, "moments_muB": {"cell": 5.0, "Al150": 0.04, "sizes on the other Fe": "3.84 to 3.93"}, "gap_eV": {"r²SCAN+rVV10": 1.33, "HSE06-D3(BJ)": 3.21}, "band_edges_from_the_vacuum_eV": {"r²SCAN+rVV10": {"highest_filled": -5.8, "lowest_empty": -4.47}, "HSE06-D3(BJ)": {"highest_filled": -6.8, "lowest_empty": -3.59}}, "dipole_e_Å": 0.0, "positions_Å": "O100 9.84 11.02 14.51; O101 9.11 8.50 14.51; O102 7.47 10.22 13.22; O133 6.86 9.08 15.46; O136 7.35 11.75 15.40; Al150 8.20 10.23 14.91"}, {"state": "FeCl₃", "formula": "FeCl₃", "other_starts_relaxed_by_dft_lie_higher_by_eV": [0.0], "bonded_neighbours_Å": {"Fe1": "Cl4 2.12, Cl2 2.12, Cl3 2.12"}, "bader_charges_e": {"Fe1": 1.51, "Cl2": -0.51, "Cl3": -0.51, "Cl4": -0.51}, "moments_muB": {"molecule": 5.0, "Fe1": 3.97, "Cl2": 0.34, "Cl3": 0.34, "Cl4": 0.34}, "homo_lumo_gap_eV": {"r²SCAN+rVV10": 1.75, "HSE06-D3(BJ)": 3.43}, "positions_Å": "Fe1 7.77 7.56 8.32; Cl2 7.30 9.53 8.97; Cl3 6.71 6.70 6.70; Cl4 9.30 6.46 9.30"}]}, "run_times": ["r²SCAN+rVV10 relaxation in our DFT code, with the learned potential PET-MAD choosing the steps, 4 runs (150 atoms): 288 to 1,715 s each on 16 vCPUs (AMD EPYC).", "r²SCAN+rVV10 single point in our DFT code, with a search for lower electronic states, 3 runs (150 atoms): 230 to 431 s each on 16 vCPUs (AMD EPYC, Intel Xeon).", "search for low forms with the learned potential PET-MAD and D3(BJ), 4 runs (150 to 152 atoms): 1,929 to 3,740 s each on 16 vCPUs (AMD EPYC, Intel Xeon).", "search for low forms with the learned potential PET-MAD and D3(BJ) (150 atoms): 2,858 s on 32 vCPUs (AMD EPYC).", "rev-vdW-DF2 single point in our DFT code, with a search for lower electronic states, 2 runs (150 atoms): 80 to 261 s each on 16 vCPUs (AMD EPYC, Intel Xeon).", "RPBE single point in our DFT code, with a search for lower electronic states, 2 runs (150 atoms): 80 to 331 s each on 16 vCPUs (AMD EPYC, Intel Xeon).", "HSE06-D3(BJ) single point in our DFT code, with a search for lower electronic states (150 atoms): 29 s on one H200.", "ωB97M-V single point in our DFT code, with a search for lower electronic states, 2 runs (150 atoms): 61 to 80 s each on one H100.", "search for a molecule's low forms with the learned potential OrbMol-v2, 2 runs (4 atoms): 10 to 22 s each on 8 vCPUs (AMD EPYC).", "r²SCAN+rVV10 relaxation of a molecule in our DFT code, with the learned potential OrbMol-v2 choosing the steps, 3 runs (4 atoms): 15 to 149 s each on 16 vCPUs (AMD EPYC, Intel Xeon).", "r²SCAN+rVV10 single point of a molecule in our DFT code, with a search for lower electronic states, 3 runs (4 atoms): 30 to 118 s each on 8 vCPUs (AMD EPYC, Intel Xeon).", "rev-vdW-DF2 single point of a molecule in our DFT code, with a search for lower electronic states, 2 runs (4 atoms): 22 to 64 s each on 8 vCPUs (AMD EPYC, Intel Xeon).", "RPBE single point of a molecule in our DFT code, with a search for lower electronic states, 2 runs (4 atoms): 10 to 37 s each on 8 vCPUs (AMD EPYC, Intel Xeon).", "HSE06-D3(BJ) single point of a molecule in our DFT code, with a search for lower electronic states (4 atoms): 23 s on 8 vCPUs (AMD EPYC).", "ωB97M-V single point of a molecule in our DFT code, with a search for lower electronic states (4 atoms): 54 s on 8 vCPUs (AMD EPYC).", "anneals by molecular dynamics, and relaxations with a learned potential, and not DFT (150 atoms): 96 s on one shared H100.", "HSE06-D3(BJ) single point in our DFT code, with a search for lower electronic states (150 atoms): 25 s on one H100.", "HSE06-D3(BJ) single point of a molecule in our DFT code, with a search for lower electronic states (4 atoms): 10 s on one H100.", "ωB97M-V single point of a molecule in our DFT code, with a search for lower electronic states (4 atoms): 17 s on one H100."]}